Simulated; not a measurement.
{"series": "Ni on Cd's site in different crystals", "what_changes": "the host, in order of its band gap", "about": "These values are gathered from the members' own records, and the series may have further members that aren't given here. A pair of members is compared in the methods that have both. The methods disagree on it if two put it in opposite orders, each by more than any stated margin, and it's otherwise too close to tell if one is within that margin. Signs are counted likewise. A percentage is null where the mean size is within the margin. Agreement between methods doesn't show that they're right.", "quantities": [{"quantity": "the donor level, at which it stops being positive, in eV below the conduction-band bottom", "methods_and_checks": ["Each member is one guest atom in a supercell at one k-point, corrected for the cell's size, and usually by a larger cell in r²SCAN, which in narrow gaps has four. With VASP its structures were searched for in PBEsol and relaxed in r²SCAN, with rVV10 where that is named. The hybrids HSE06 and DD-RSH-CAM, in our DFT code, start mainly from those and from each other's, and r²SCAN's levels are set against HSE06's band edges, so the three aren't independent. Spin–orbit coupling is left out. Where an element has several sites, members may be on different ones. A value that isn't settled is left out, and the members' own records have further doubts. On 104 measured levels r²SCAN was 14% of the gap off on average, which passed our mark. It missed on 3d metals on a site and in Ge. On 105 measured levels HSE06 was 13% of the gap off on average, which passed our mark. It missed on 3d metals on a site, on interstitials and in Ge. On 98 measured levels DD-RSH-CAM was 16% of the gap off on average, which passed our mark. It missed on 3d metals on a site, on interstitials, in Ge, on single acceptors, on interstitial hydrogen and on 3d metals. The tests of the method as it's run here weren't blind: the calculation, and our rules for which values count, were refined after results on those cases had been seen, though nothing was fitted to them. In earlier blind tests against measurement, all three passed our mark on hydrogen and missed it on single donors, and r²SCAN passed it on 3d metals and missed it on single acceptors. A level in the gap is never negative, so the tally of signs says nothing here."], "members": [{"member": "CdSe (P6_3mc)", "note": "None was found in HSE06 and DD-RSH-CAM.", "r²SCAN+rVV10": 1.33}, {"member": "CdTe (F-43m)", "note": "None was found in HSE06 and DD-RSH-CAM. None is counted, though there may be one, in r²SCAN+rVV10."}, {"member": "CdS (F-43m)", "note": "None was found in HSE06 and DD-RSH-CAM.", "r²SCAN": 1.63}, {"member": "CdS (P6_3mc)", "note": "None was found in HSE06 and DD-RSH-CAM.", "r²SCAN+rVV10": 1.77}, {"member": "Mg3CdTe4 (P-43m)", "note": "None was found in HSE06 and DD-RSH-CAM.", "r²SCAN+rVV10": 2.43}]}, {"quantity": "the acceptor level, at which it turns negative, in eV above the valence-band top", "methods_and_checks": ["Each member is one guest atom in a supercell at one k-point, corrected for the cell's size, and usually by a larger cell in r²SCAN, which in narrow gaps has four. With VASP its structures were searched for in PBEsol and relaxed in r²SCAN, with rVV10 where that is named. The hybrids HSE06 and DD-RSH-CAM, in our DFT code, start mainly from those and from each other's, and r²SCAN's levels are set against HSE06's band edges, so the three aren't independent. Spin–orbit coupling is left out. Where an element has several sites, members may be on different ones. A value that isn't settled is left out, and the members' own records have further doubts. On 104 measured levels r²SCAN was 14% of the gap off on average, which passed our mark. It missed on 3d metals on a site and in Ge. On 105 measured levels HSE06 was 13% of the gap off on average, which passed our mark. It missed on 3d metals on a site, on interstitials and in Ge. On 98 measured levels DD-RSH-CAM was 16% of the gap off on average, which passed our mark. It missed on 3d metals on a site, on interstitials, in Ge, on single acceptors, on interstitial hydrogen and on 3d metals. The tests of the method as it's run here weren't blind: the calculation, and our rules for which values count, were refined after results on those cases had been seen, though nothing was fitted to them. In earlier blind tests against measurement, all three passed our mark on hydrogen and missed it on single donors, and r²SCAN passed it on 3d metals and missed it on single acceptors. A level in the gap is never negative, so the tally of signs says nothing here."], "members": [{"member": "CdSe (P6_3mc)", "note": "None was found in each method."}, {"member": "CdTe (F-43m)", "note": "None was found in DD-RSH-CAM.", "r²SCAN+rVV10": 1.16, "HSE06": 1.04}, {"member": "CdS (F-43m)", "note": "None was found in HSE06 and DD-RSH-CAM. None is counted, though there may be one, in r²SCAN."}, {"member": "CdS (P6_3mc)", "note": "None was found in HSE06 and DD-RSH-CAM.", "r²SCAN+rVV10": 2.17}, {"member": "Mg3CdTe4 (P-43m)", "r²SCAN+rVV10": 1.83, "HSE06": 1.66, "DD-RSH-CAM": 3.18}], "agreement": {"margin": 0.05, "all methods": {"on_each_member's_sign": {"agree": 2, "disagree": 0}, "on_each_pair's_order": {"agree": 1, "disagree": 0}}, "HSE06 against r²SCAN+rVV10": {"on_each_member's_sign": {"agree": 2, "disagree": 0}, "on_each_pair's_order": {"agree": 1, "disagree": 0}, "mean_difference": -0.145, "mean_absolute_difference_as_percent_of_the_mean_size": 9.7, "mean_absolute_difference_in_changes_between_members_as_percent_of_their_mean_size": 7.5}}}, {"quantity": "formation energy from the elements at 0 K, with the Fermi level in mid-gap, in eV", "methods_and_checks": ["The guest comes from its element at 0 K, and any atom that it replaces returns to its own, so no compound limits their chemical potentials. The Fermi level is in the middle of HSE06's gap, and each method has its own lowest charge there. The elements have r²SCAN's structures and magnetic orders in each method, but for weak moments and moves worth under 0.05 eV, and any change that r²SCAN found in a larger supercell is added in each. Unless it's noted otherwise, the r²SCAN and rev-vdW-DF2 values are VASP's, shifted by our DFT code's difference from it on single points in r²SCAN. The HSE06 value comes from the same code and supercells as its levels, with no dispersion forces. The rev-vdW-DF2 value comes from single points in VASP on r²SCAN's structures and spins, at each charge within 0.5 eV of the lowest in r²SCAN. HSE06's and rev-vdW-DF2's formation energies haven't been checked against measurements."], "members": [{"member": "CdSe (P6_3mc)", "note": "HSE06's value rests on elemental Ni, and a hybrid is poorly suited to a magnetic metal.", "r²SCAN+rVV10": 1.43, "HSE06": 0.63, "rev-vdW-DF2": 1.58}, {"member": "CdTe (F-43m)", "note": "HSE06's value rests on elemental Ni, and a hybrid is poorly suited to a magnetic metal.", "r²SCAN+rVV10": 1.49, "HSE06": 0.8, "rev-vdW-DF2": 1.51}, {"member": "CdS (F-43m)", "note": "HSE06's value rests on elemental Ni, and a hybrid is poorly suited to a magnetic metal.", "r²SCAN": 1.25, "HSE06": 0.49, "rev-vdW-DF2": 1.56}, {"member": "CdS (P6_3mc)", "note": "HSE06's value rests on elemental Ni, and a hybrid is poorly suited to a magnetic metal.", "r²SCAN+rVV10": 1.25, "HSE06": 0.43, "rev-vdW-DF2": 1.5}, {"member": "Mg3CdTe4 (P-43m)", "note": "HSE06's value rests on elemental Ni, and a hybrid is poorly suited to a magnetic metal.", "r²SCAN+rVV10": 1.61, "HSE06": 0.86, "rev-vdW-DF2": 1.79}], "agreement": {"margin": 0.1, "all methods": {"on_each_member's_sign": {"agree": 5, "disagree": 0}, "on_each_pair's_order": {"agree": 3, "disagree": 0, "too_close_to_tell": 7}}, "rev-vdW-DF2 against HSE06": {"on_each_member's_sign": {"agree": 5, "disagree": 0}, "on_each_pair's_order": {"agree": 3, "disagree": 0, "too_close_to_tell": 7}, "mean_difference": 0.946, "mean_absolute_difference_as_percent_of_the_mean_size": 147.4, "mean_absolute_difference_in_changes_between_members_as_percent_of_their_mean_size": 73.5}, "r²SCAN+rVV10 against HSE06": {"on_each_member's_sign": {"agree": 4, "disagree": 0}, "on_each_pair's_order": {"agree": 4, "disagree": 0, "too_close_to_tell": 2}, "mean_difference": 0.765, "mean_absolute_difference_as_percent_of_the_mean_size": 112.5, "mean_absolute_difference_in_changes_between_members_as_percent_of_their_mean_size": 30.1}}}]}